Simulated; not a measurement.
{"series": "Permittivity and gap: perovskite SrZrO₃ with 1 Y for Zr in 8 formula units, made neutral, in the lowest arrangement found, stress-free", "what_changes": "what makes it neutral", "about": "These values are gathered from the members' own records, and the series may have further members that aren't given here. A pair of members is compared in the methods that have both. The methods disagree on it if two put it in opposite orders, each by more than any stated margin, and it's otherwise too close to tell if one is within that margin. Signs are counted likewise. A percentage is null where the mean size is within the margin. Agreement between methods doesn't show that they're right.", "quantities": [{"quantity": "1000 over the mean static permittivity", "methods_and_checks": ["DFT in VASP at 0 K, in small ordered cells, from structures that the learned potential PET-MAD proposed. Each functional has its own relaxations. A ferroelectric cell's permittivity is that of one frozen domain. So a dopant or strain that makes it more polar can lower it here, and yet raise it at room temperature, by bringing the Curie point nearer. No such permittivity has a check against measurements. Of the checks against measurements that bear on such cells, r²SCAN+rVV10 passed 2 and missed 1, as the members' records say. It missed the check of changes with doping and alloying. A doped cell is one arrangement in one shape of cell, either of which can decide the sign of a change."], "members": [{"member": "1 F for O", "note": "By formal charges, its ions' shifts give a polarisation in µC/cm² of 1.4 in r²SCAN+rVV10, 1.4 in PBEsol and 1.4 in the LDA. Its own record lists a doubt.", "r²SCAN+rVV10": 31.2, "PBEsol": 28.9, "LDA": 32.6}, {"member": "1 Nb for Zr", "note": "As the cell repeats, its added Nb and Y atoms form endless rows of sites under 4 Å apart.", "r²SCAN+rVV10": 19.6, "PBEsol": 17.2, "LDA": 23.4}, {"member": "1 Ta for Zr", "note": "As the cell repeats, its added Ta and Y atoms form endless rows of sites under 4 Å apart.", "r²SCAN+rVV10": 25.4, "PBEsol": 23.0, "LDA": 27.1}, {"member": "1 interstitial H", "note": "By formal charges, its ions' shifts give a polarisation in µC/cm² of 1.9 in r²SCAN+rVV10, 2.2 in PBEsol and 2.4 in the LDA. Its own record lists a doubt.", "r²SCAN+rVV10": 29.8, "PBEsol": 27.2, "LDA": 31.6}], "agreement": {"margin": 0.4, "all methods": {"on_each_member's_sign": {"agree": 4, "disagree": 0}, "on_each_pair's_order": {"agree": 6, "disagree": 0}}, "PBEsol against r²SCAN+rVV10": {"on_each_member's_sign": {"agree": 4, "disagree": 0}, "on_each_pair's_order": {"agree": 6, "disagree": 0}, "mean_difference": -2.43, "mean_absolute_difference_as_percent_of_the_mean_size": 9.2, "mean_absolute_difference_in_changes_between_members_as_percent_of_their_mean_size": 2.3}, "LDA against r²SCAN+rVV10": {"on_each_member's_sign": {"agree": 4, "disagree": 0}, "on_each_pair's_order": {"agree": 6, "disagree": 0}, "mean_difference": 2.18, "mean_absolute_difference_as_percent_of_the_mean_size": 8.2, "mean_absolute_difference_in_changes_between_members_as_percent_of_their_mean_size": 18.6}}}, {"quantity": "the permittivity between fields of ±1 MV/cm along the most polarisable axis", "methods_and_checks": ["DFT in VASP at 0 K, in small ordered cells, from structures that the learned potential PET-MAD proposed. Each functional has its own relaxations. For such cells it has no check against measurements. A doped cell is one arrangement in one shape of cell, either of which can decide the sign of a change."], "members": [{"member": "1 F for O", "note": "Its own record lists a doubt.", "r²SCAN+rVV10": 35.6, "PBEsol": 39.5, "LDA": 34.8}, {"member": "1 Nb for Zr", "note": "As the cell repeats, its added Nb and Y atoms form endless rows of sites under 4 Å apart.", "r²SCAN+rVV10": 56.6, "PBEsol": 63.0, "LDA": 48.8}, {"member": "1 Ta for Zr", "note": "As the cell repeats, its added Ta and Y atoms form endless rows of sites under 4 Å apart.", "r²SCAN+rVV10": 44.2, "PBEsol": 50.0, "LDA": 41.8}, {"member": "1 interstitial H", "note": "Its own record lists a doubt.", "r²SCAN+rVV10": 35.5, "PBEsol": 38.8, "LDA": 32.9}], "agreement": {"margin": 1.5, "all methods": {"on_each_member's_sign": {"agree": 4, "disagree": 0}, "on_each_pair's_order": {"agree": 5, "disagree": 0, "too_close_to_tell": 1}}, "PBEsol against r²SCAN+rVV10": {"on_each_member's_sign": {"agree": 4, "disagree": 0}, "on_each_pair's_order": {"agree": 5, "disagree": 0, "too_close_to_tell": 1}, "mean_difference": 4.85, "mean_absolute_difference_as_percent_of_the_mean_size": 11.3, "mean_absolute_difference_in_changes_between_members_as_percent_of_their_mean_size": 15.6}, "LDA against r²SCAN+rVV10": {"on_each_member's_sign": {"agree": 4, "disagree": 0}, "on_each_pair's_order": {"agree": 5, "disagree": 0, "too_close_to_tell": 1}, "mean_difference": -3.4, "mean_absolute_difference_as_percent_of_the_mean_size": 7.9, "mean_absolute_difference_in_changes_between_members_as_percent_of_their_mean_size": 29.5}}}, {"quantity": "the gap, in eV", "methods_and_checks": ["DFT in VASP at 0 K, in small ordered cells, from structures that the learned potential PET-MAD proposed. Each functional has its own relaxations, but for the hybrids and any G₀W₀, which are on the r²SCAN+rVV10 structures. Of the checks against measurements that bear on such cells, HSE06 passed 1 and missed none, as the members' records say. A doped cell is one arrangement in one shape of cell, either of which can decide the sign of a change."], "members": [{"member": "1 F for O", "note": "Its own record lists a doubt.", "r²SCAN+rVV10": 4.12, "PBEsol": 3.56, "LDA": 3.55, "HSE06": 5.24, "dielectric-dependent hybrid": 5.73}, {"member": "1 Nb for Zr", "note": "As the cell repeats, its added Nb and Y atoms form endless rows of sites under 4 Å apart.", "r²SCAN+rVV10": 3.29, "PBEsol": 2.83, "LDA": 2.81, "HSE06": 4.39, "dielectric-dependent hybrid": 4.8}, {"member": "1 Ta for Zr", "note": "As the cell repeats, its added Ta and Y atoms form endless rows of sites under 4 Å apart.", "r²SCAN+rVV10": 3.65, "PBEsol": 3.13, "LDA": 3.09, "HSE06": 4.75, "dielectric-dependent hybrid": 5.19}, {"member": "1 interstitial H", "note": "Its own record lists a doubt.", "r²SCAN+rVV10": 4.08, "PBEsol": 3.52, "LDA": 3.52, "HSE06": 5.19, "dielectric-dependent hybrid": 5.67}], "agreement": {"margin": 0.02, "all methods": {"on_each_member's_sign": {"agree": 4, "disagree": 0}, "on_each_pair's_order": {"agree": 6, "disagree": 0}}, "PBEsol against r²SCAN+rVV10": {"on_each_member's_sign": {"agree": 4, "disagree": 0}, "on_each_pair's_order": {"agree": 6, "disagree": 0}, "mean_difference": -0.525, "mean_absolute_difference_as_percent_of_the_mean_size": 13.9, "mean_absolute_difference_in_changes_between_members_as_percent_of_their_mean_size": 11.6}, "LDA against r²SCAN+rVV10": {"on_each_member's_sign": {"agree": 4, "disagree": 0}, "on_each_pair's_order": {"agree": 6, "disagree": 0}, "mean_difference": -0.543, "mean_absolute_difference_as_percent_of_the_mean_size": 14.3, "mean_absolute_difference_in_changes_between_members_as_percent_of_their_mean_size": 9.2}, "HSE06 against r²SCAN+rVV10": {"on_each_member's_sign": {"agree": 4, "disagree": 0}, "on_each_pair's_order": {"agree": 6, "disagree": 0}, "mean_difference": 1.11, "mean_absolute_difference_as_percent_of_the_mean_size": 29.3, "mean_absolute_difference_in_changes_between_members_as_percent_of_their_mean_size": 2.4}, "dielectric-dependent hybrid against r²SCAN+rVV10": {"on_each_member's_sign": {"agree": 4, "disagree": 0}, "on_each_pair's_order": {"agree": 6, "disagree": 0}, "mean_difference": 1.56, "mean_absolute_difference_as_percent_of_the_mean_size": 41.3, "mean_absolute_difference_in_changes_between_members_as_percent_of_their_mean_size": 12.0}}}]}